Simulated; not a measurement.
{"title": "GaCl(g) → GaCl*, on Si(111)-2×2 with adatoms", "sort": "adsorption of a growth species", "process": "epitaxy on Si from the vapour, or its doping, pretreatment or contamination", "equation": "GaCl(g) → GaCl*", "surface": "Si(111)-2×2 with adatoms: one adatom over a second-layer atom (the T4 site) and one rest atom in each 2×2 unit, as a model of the clean face's larger reconstruction. It is clean. In the equation, * marks a group on the surface.", "molecules": ["gallium monochloride"], "series": [{"series": "adsorption of a growth species, as the reaction changes (crystal: Si; face: (111)-2×2 with adatoms; cover: none)", "what_changes": "the reaction", "here": "GaCl(g) → GaCl*"}, {"series": "adsorption of a growth species, as the face changes (reaction: GaCl(g) → GaCl*; crystal: Si; cover: none)", "what_changes": "the face", "here": "(111)-2×2 with adatoms"}], "method": {"slab": "The slab has 8 atomic layers, and was built at the bulk's r²SCAN+rVV10 lattice constants. Its lowest two layers are held, as is the underside's ending of H. The top's reconstruction and cover were chosen, and weren't tested against others. For this record DFT relaxed all but the 36 held atoms of the slab's 111 (Si₉₉H₁₂), in a periodic cell of 13.31 by 13.31 Å at 60° (1.54 nm²) that is 27.5 Å high.", "dft": "Plane-wave PAW DFT in our DFT code, with a cutoff of 510 eV (around which the plane waves fade out), a 2×2 mesh of k-points shifted from Γ by 0.5 and 0.5 of a step, Gaussian smearing of 0.02 eV and a dipole correction. Each gas is one molecule in a box, at the same cutoff. Structures were converged on r²SCAN+rVV10's own forces, to 0.03 eV/Å unless a doubt says otherwise, by our optimiser, in which a learned potential only chooses the next point. Each energy is then a single point with a search for lower electronic states, magnetic ones included. The values in HSE06-D3(BJ), rev-vdW-DF2 and RPBE are such single points on r²SCAN+rVV10's structures, and not those methods' own minima or saddles. RPBE has no dispersion term, so can put a state that dispersion binds, as it does a large adsorbed molecule, far too high.", "search": "Where a state's sites or forms were searched, that was done with the potential PET-MAD (PET-MAD-S 1.6, learned from r²SCAN without spin), with D3(BJ) added. DFT relaxed the lowest few, and its lowest is given, passing over any that were seen to have split or swapped atoms. A lower form may exist."}, "known_errors": ["This sort of step hasn't been checked against measurements. Where 17 of our saddles' energies from the gas were set against experiments, mostly for small molecules on silicon and metals, r²SCAN+rVV10 was off by 0.38 eV on average (70% of their mean size), and too low in 16. On the same structures the error was 0.30 eV (55%) in rev-vdW-DF2, 0.28 eV (51%) in RPBE.", "On our structures, mostly of non-metals, VASP's single points repeated 133 of r²SCAN+rVV10's barriers to 0.008 eV on average (1% of their mean size), and 159 reaction energies to 0.012 eV (1%). A finer k-mesh moved such values by under 0.01 eV on average (under 1%), and by 0.17 eV at most.", "Energies are electronic ones, extrapolated to no smearing, with no zero-point, thermal or entropy terms and no spin–orbit coupling. They hold for this slab and coverage, and the slab's size wasn't varied for this case."], "doubts": ["Some of these results are doubtful; see the notes after them."], "values": [{"quantity": "adsorption energy", "definition": "The energy with the molecule in the lowest place that was found, less that of the surface and the molecule apart, so it's negative where it binds. No path from the gas was calculated.", "eV": {"r²SCAN+rVV10": -1.42, "HSE06-D3(BJ)": -1.57, "rev-vdW-DF2": -1.03, "RPBE": -0.65}, "agreement": "The slab's 3 methods with dispersion agree on the sign, and span 0.54 eV, or 38% of r²SCAN+rVV10's value. RPBE, without dispersion, has the same sign as r²SCAN+rVV10."}], "states": {"about": "All of these are r²SCAN+rVV10's, unless a key names another method. An atom's number is its place in the cell, and a bonded neighbour is any atom within about 1.3 times the sum of the covalent radii, which at a saddle can be a mere contact. Bader's charges are left out where their basins were doubtful, and on a slab with covalent bonds between like atoms, where their signs can mislead. Löwdin's are on another scale, and are too positive by the electrons that their orbitals miss, as their mean shows. A slab's gap and edges are those of the whole thin slab at its k-points, surface states and underside included, so they aren't the material's own. Those points omit Γ, so they can overstate even the slab's gap, and serve only to compare states. Where a molecule has no bound empty level, its LUMO is a state of its box. The dipole is the whole cell's, and is positive where its positive end is on top.", "each": [{"state": "the surface", "formula": "Si₉₉H₁₂", "forms_relaxed_by_dft": 1, "loewdin_charges_e": {"mean of all atoms": 0.04}, "gap_eV": {"r²SCAN+rVV10": 0.79, "HSE06-D3(BJ)": 1.11}, "band_edges_from_the_vacuum_eV": {"r²SCAN+rVV10": {"highest_filled": -5.12, "lowest_empty": -4.32}, "HSE06-D3(BJ)": {"highest_filled": -5.24, "lowest_empty": -4.13}}, "dipole_e_Å": -0.23}, {"state": "GaCl in the gas", "formula": "GaCl", "bonded_neighbours_Å": {"Ga1": "Cl2 2.20", "Cl2": "Ga1 2.20"}, "loewdin_charges_e": {"Ga1": 0.37, "Cl2": -0.3, "mean of all atoms": 0.04}, "homo_lumo_gap_eV": {"r²SCAN+rVV10": 4.64, "HSE06-D3(BJ)": 5.15}}, {"state": "GaCl on the surface", "formula": "GaSi₉₉H₁₂Cl", "forms_relaxed_by_dft": 7, "bonded_neighbours_Å": {"Ga112": "Cl113 2.13, Si2 2.39, Si110 2.43", "Cl113": "Ga112 2.13"}, "loewdin_charges_e": {"Ga112": 0.36, "Cl113": -0.22, "mean of all atoms": 0.04}, "gap_eV": {"r²SCAN+rVV10": 0.71, "HSE06-D3(BJ)": 1.03}, "band_edges_from_the_vacuum_eV": {"r²SCAN+rVV10": {"highest_filled": -5.35, "lowest_empty": -4.65}, "HSE06-D3(BJ)": {"highest_filled": -5.48, "lowest_empty": -4.46}}, "dipole_e_Å": -0.44, "positions_Å": "Si2 8.77 -0.17 17.60; Si110 10.46 2.75 19.07; Ga112 9.30 0.72 19.75; Cl113 8.93 0.08 21.75"}]}, "notes_on_the_results": {"doubts": ["With the molecule on it, the slab's own Si2–Si110 parted, so the adsorption energy includes that opening."]}, "run_times": ["relaxations with the learned potential PET-MAD and D3(BJ) (113 atoms): 185 s on 8 vCPUs (AMD EPYC).", "r²SCAN+rVV10 relaxation in our DFT code, with the learned potential PET-MAD choosing the steps, 8 runs (111 to 113 atoms): 61 to 313 s each on 16 vCPUs (AMD EPYC, Intel Xeon).", "r²SCAN+rVV10 single point in our DFT code, with a search for lower electronic states, 8 runs (111 to 113 atoms): 117 to 405 s each on 16 vCPUs (AMD EPYC, AMD EPYC 9755, Intel Xeon).", "rev-vdW-DF2 single point in our DFT code, with a search for lower electronic states, 2 runs (111 to 113 atoms): 96 to 154 s each on 16 vCPUs (AMD EPYC, Intel Xeon).", "RPBE single point in our DFT code, with a search for lower electronic states, 2 runs (111 to 113 atoms): 75 to 220 s each on 16 vCPUs (AMD EPYC, Intel Xeon).", "HSE06-D3(BJ) single point in our DFT code, with a search for lower electronic states (111 atoms): 887 s on 16 vCPUs (AMD EPYC 9755).", "r²SCAN+rVV10 relaxation of a molecule in our DFT code, with the learned potential PET-MAD choosing the steps (2 atoms): 15 s on 8 vCPUs (AMD EPYC).", "r²SCAN+rVV10 single point of a molecule in our DFT code, with a search for lower electronic states (2 atoms): 13 s on 8 vCPUs (AMD EPYC).", "rev-vdW-DF2 single point of a molecule in our DFT code, with a search for lower electronic states (2 atoms): 8 s on 8 vCPUs (AMD EPYC).", "RPBE single point of a molecule in our DFT code, with a search for lower electronic states (2 atoms): 5 s on 8 vCPUs (AMD EPYC).", "HSE06-D3(BJ) single point of a molecule in our DFT code, with a search for lower electronic states (2 atoms): 11 s on 8 vCPUs (AMD EPYC).", "ωB97M-V single point of a molecule in our DFT code, with a search for lower electronic states (2 atoms): 25 s on 8 vCPUs (AMD EPYC).", "HSE06-D3(BJ) single point in our DFT code, with a search for lower electronic states (113 atoms): 25 s on one H100."]}